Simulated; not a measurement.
{"formula": "Zn3B7O13F", "space_group": "R3c", "property": "electric field gradients and quadrupole couplings", "method": {"name": "r²SCAN", "program": "dft", "known_error": "In our tests on 74 crystals, 83 quadrupole couplings of various elements lay typically 10% from the measured ones, and within 25% four times in five, though small ones can be far off."}, "notes": ["The gradients are for atoms at rest. Vzz is the tensor's principal value of largest size. A coupling is the size of eQVzz/h, for the isotope's tabulated quadrupole moment Q (Stone, IAEA, INDC(NDS)-0833, 2021). A site's number counts its element's sites in the structure's order.", "The remaining notes are on the crystal's structure and ground state.", "The gap in r²SCAN is typically 20 to 30% too narrow, by our tests."], "structure": {"cell": {"a": 8.462, "c": 21.126}, "sites": [["Zn", "18b", 0.0554, 0.5275, 0], ["B", "6a", 0, 0, 0.111], ["B", "18b", 0.0055, 0.5025, 0.2575], ["B", "18b", 0.1026, 0.2053, 0.9791], ["O", "6a", 0, 0, 0.4965], ["O", "18b", 0.0232, 0.2223, 0.9203], ["O", "18b", 0.0246, 0.4364, 0.6956], ["O", "18b", 0.0661, 0.3733, 0.1376], ["O", "18b", 0.1625, 0.0024, 0.6129], ["F", "6a", 0, 0, 0.3033]], "relaxed_in": "r²SCAN", "starting_structure": "a guess, made by putting other elements into another crystal's structure, and relaxing or resizing it with learned potentials"}, "values": {"sites": {"Zn": {"Vzz_1e21_V_per_m2": 7.46, "asymmetry": 0.45, "isotope": "67Zn", "quadrupole_coupling_size_MHz": 22.0, "highest_NQR_line_MHz": 6.36}, "B1": {"Vzz_1e21_V_per_m2": 2.69, "asymmetry": 0.0, "Vzz_axis": "along c", "isotope": "11B", "quadrupole_coupling_size_MHz": 2.64, "highest_NQR_line_MHz": 1.32}, "B2": {"Vzz_1e21_V_per_m2": 0.29, "asymmetry": 0.09, "Vzz_axis": "towards a neighbouring O", "isotope": "11B", "quadrupole_coupling_size_MHz": 0.285, "highest_NQR_line_MHz": 0.143}, "B3": {"Vzz_1e21_V_per_m2": 0.65, "asymmetry": 0.03, "Vzz_axis": "towards a neighbouring O", "isotope": "11B", "quadrupole_coupling_size_MHz": 0.639, "highest_NQR_line_MHz": 0.32}, "O1": {"Vzz_1e21_V_per_m2": -10.8, "asymmetry": 0.0, "isotope": "17O", "quadrupole_coupling_size_MHz": 6.7, "highest_NQR_line_MHz": 2.01}, "O2": {"Vzz_1e21_V_per_m2": -10.1, "asymmetry": 0.34, "isotope": "17O", "quadrupole_coupling_size_MHz": 6.26, "highest_NQR_line_MHz": 1.84}, "O3": {"Vzz_1e21_V_per_m2": -10.2, "asymmetry": 0.51, "isotope": "17O", "quadrupole_coupling_size_MHz": 6.34, "highest_NQR_line_MHz": 1.82}, "O4": {"Vzz_1e21_V_per_m2": -10.4, "asymmetry": 0.36, "isotope": "17O", "quadrupole_coupling_size_MHz": 6.41, "highest_NQR_line_MHz": 1.88}, "O5": {"Vzz_1e21_V_per_m2": -8.26, "asymmetry": 0.65, "isotope": "17O", "quadrupole_coupling_size_MHz": 5.12, "highest_NQR_line_MHz": 1.43}, "F": {"Vzz_1e21_V_per_m2": -6.77, "asymmetry": 0.0}}}, "ground_state": {"method": "r²SCAN", "program": "dft", "energy_above_hull_meV_per_atom": 0, "magnetic_order": "none"}, "notes_on_the_results": {"notes": ["By Löwdin's projections, B1's p orbital along the axis of Vzz holds 0.51 electrons, and the two across it 0.62 each on average; B2's p orbital along the axis of Vzz holds 0.58 electrons, and the two across it 0.59 each on average; B3's p orbital along the axis of Vzz holds 0.58 electrons, and the two across it 0.59 each on average. These counts move charge from anions to cations, so they compare only between sites with like neighbours, and to about 0.03 electron. In our tests an imbalance of under 0.2 electron followed the gradient poorly."]}, "run_times": {"this_property": ["r²SCAN single point with electric field gradients (48 atoms, 108 k-points): 18 s on 16 vCPUs (AMD EPYC).", "r²SCAN single point (48 atoms, 108 k-points): 25 s on 16 vCPUs (AMD EPYC).", "Together these used 11 vCPU-minutes."]}}